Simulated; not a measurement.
{"formula": "ZnIn2S4", "space_group": "Fd-3m", "property": "quasiparticle band gap", "method": {"name": "G₀W₀ from r²SCAN, without phonons or spin–orbit coupling, but for the values that name the coupling", "program": "dft", "known_error": "In our tests on 16 semiconductors with heavy atoms, none an oxide, G₀W₀ from r²SCAN missed the measured band gap by 0.2 eV on average without spin–orbit coupling, and by 0.13 with it."}, "notes": ["For the gap with spin–orbit coupling, each band edge is moved as the coupling moves it in r²SCAN.", "The DFT code gives the quasiparticle levels, and our own scripts extrapolate them in plane waves and k-points and interpolate them onto a denser mesh of k-points.", "Coordinates of k are in the reciprocal axes of the conventional cell."], "values": {"band_gap_eV": 2.57, "gap_type": "indirect", "valence_top_at": "near k = (0.53, 0.53, 0.06)", "conduction_bottom_at": "Γ", "least_direct_gap_eV": 2.7, "least_direct_gap_at": "Γ", "numerical_error_eV": 0.08, "quasiparticle_weight_at_valence_top": 0.76, "quasiparticle_weight_at_conduction_bottom": 0.8, "gap_between_the_same_states_in_r²SCAN_eV": 1.88, "gap_between_the_same_states_with_bare_exchange_eV": 8.5, "band_gap_with_spin_orbit_eV": 2.58, "valence_top_with_spin_orbit_at": "L", "least_direct_gap_with_spin_orbit_eV": 2.69}, "measured": ["Measured: band gap 2.4 eV (spinel, 80 K, photoluminescence and resonant Raman).", "Measured on ZnIn2S4 (hexagonal, P63mc): band gap 2.5 eV (powder, 300 K, UV-Vis diffuse reflectance).", "Measured: band gap 2.0 eV (powder, UV-vis absorption edge).", "Measured on ZnIn2S4 (hexagonal, P63mc): optical gap 2.44 eV (powder, hydrothermal flower-like particles about 1 um across, approximate value, UV-vis diffuse reflectance)."], "structure": {"origin_choice": 2, "cell": {"a": 10.641}, "sites": [["Zn", "8a", 0.125, 0.125, 0.125], ["In", "16d", 0.5, 0.5, 0.5], ["S", "32e", 0.254, 0.254, 0.254]], "relaxed_in": "r²SCAN", "starting_structure": "a calculated one from the Materials Project"}, "ground_state": {"method": "r²SCAN", "program": "dft", "energy_above_hull_meV_per_atom": 0, "band_gap_eV": 1.87, "magnetic_order": "none"}, "notes_on_the_results": {"notes": ["On 16 k-points, with the screening and the empty bands cut off at 100 eV, G₀W₀'s gap is an unconverged 2.51 eV. Extrapolating the mesh, from 8 and 16 points, changes that by +0.07 eV. Extrapolating the basis, by runs with harder PAW files and cutoffs of up to 260 eV on a coarser mesh, and by a remainder that is fitted to higher cutoffs in small cells, changes it by −0.01 eV. The numerical error is about ±0.08 eV, mostly from the k-mesh.", "Spin–orbit coupling changes r²SCAN's gap by under 0.02 eV."]}, "run_times": {"this_property": ["G₀W₀@r²SCAN quasiparticle energies with their ground state, 5 runs (14 atoms): from 8 s (1 k-point, 746 bands, 100 eV screening cutoff) to 21 s (16 k-points, 746 bands, 100 eV screening cutoff) on 4 vCPUs (AMD EPYC), summing to 78 s.", "G₀W₀@r²SCAN quasiparticle energies with their ground state (14 atoms, 1 k-point, 2,954 bands, 260 eV screening cutoff): 21 s on 16 vCPUs (AMD EPYC).", "r²SCAN single point with band energies, 2 runs (14 atoms, 3×3×3 k-mesh): 5 s (bands at 1 k-point) and 6 s (bands at 2 k-points) on 4 vCPUs (AMD EPYC).", "r²SCAN+SOC single point with band energies (14 atoms, 3×3×3 k-mesh, with a search for the band edges over many further k-points): 8 s on 16 vCPUs (AMD EPYC).", "Together these used 14 vCPU-minutes."]}}